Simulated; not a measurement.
{"step": "Si3H8* + Cl* → SiH3SiH2SiH2* + HCl*", "face": "PtSi(011)", "about": "Part of a network of reactions for the thermal atomic layer deposition of PtSi on itself. The slab was cut from the crystal at rev-vdW-DF2's lattice (a = 5.657, b = 3.626, c = 5.967 Å), and is 8.2 Å thick, with its lowest 50% of atoms held and Si outermost. In rev-vdW-DF2 it had the lowest surface energy of 37 endings of 9 low-index faces that aren't polar, each in its smallest cell, at chemical potentials midway between those of the film's equilibria with its two neighbouring solids. In rev-vdW-DF2's tests of this slab with Cl, CO and an adatom, a finer k-mesh than the energies' moved an energy of adsorption by up to 0.02 eV (1.4%), and more held layers by 0.11 eV (9.7%), where the percentages are of those energies' mean size.", "method": "Plane-wave PAW DFT in our DFT code. rev-vdW-DF2 made the structures and vibrations, from starts that learned potentials proposed, and r²SCAN+rVV10, optB88-vdW and RPBE are single points on those structures. optB88-vdW is close kin to rev-vdW-DF2, so their agreement shows little, and RPBE has no dispersion, so it binds large fragments too weakly. A star marks what is adsorbed. Each fragment is alone in its cell on a clean face, where a film that grows is crowded and rough. Energies are electronic, with no zero-point energy unless they say so. The slab is Pt48Si48, with its lowest 48 atoms held, in a cell of 1.58 nm² by 27.5 Å, with a dipole correction. Its k-mesh is 2×2 shifted for structures and 2×2 shifted for energies, which are extrapolated from a Gaussian smearing of 0.2 eV. Each energy had a search for lower electronic states. rev-vdW-DF2's also tested for a magnet, and the other methods have spin only where it found one. Wavenumbers are with the slab held still, so by the reduced mass the stretch of a bond to one of its atoms is too low, by up to about half where that atom is much the lighter. Reactants and products are each at their lowest found, and apart, from runs that aren't among those timed here. For a metal complex that any cycle doses, a whole silane, H2, O2, O3 and N2O, that is only among the forms in which it lands from the gas. Atoms count as bonded within 1.22 times the sum of their covalent radii plus 0.1 Å, and hollows of different stacking aren't told apart.", "search": "The learned potential PET-MAD began 18 scans and 40 guesses with the bonds half made, and refined the lowest, which it also tried at 24 other places. Another learned potential climbed from 32 copies of the lowest tops. DFT tried 4 of the lowest paths, and a lower one may exist. Moves between sites and conformers are taken to be faster than the step. One calculator jumped between all these structures, which is the likely cause of any warning on its trajectory's energy.", "known_errors": ["Against 15 barriers of small molecules on Ru, Rh, Ir and NiAl, derived from measurements (three are those of functionals that match molecular beams, one of them RPBE), the mean absolute error was 0.41 eV (46% of the mean size) in rev-vdW-DF2, 0.50 (55%) in r²SCAN+rVV10, 0.35 (39%) in optB88-vdW and 0.16 (18%) in RPBE. On average rev-vdW-DF2 put the 7 from the gas 0.56 eV (77%) too low, the 5 splittings on the surface 0.29 eV (31%) too low and the 3 recombinations 0.28 eV (22%) too high. In rev-vdW-DF2, 29 differences between them of over 0.2 eV (0.87 on average) were 58% off, and 86% had the right sign. So rev-vdW-DF2 missed our pass mark (0.2 eV and 25%, with differences under 50% off and 85% right in sign). RPBE met it. Trends between faces are barely tested. No measured case had a halogen, a precursor or a large ligand, or was on Mo or a silicide.", "A random 162 steps were searched again on PET-MAD alone, about three times as hard and from another seed. In rev-vdW-DF2 its top was over 0.1 eV lower (about 14% of a typical barrier) in 24, and that much higher in 11. Only 10 of the lower ones were converged saddles that lead to the products, and those were at most 0.5 eV lower.", "As a test of the program alone, VASP made r²SCAN+rVV10 single points on the same structures for 1099 steps of smaller fragments without spin. Its barriers differed from our DFT code's by a mean 0.004 eV (0.6% of their mean size), and by at most 0.03."], "outcome": "The top is a saddle that was converged on DFT's forces, with a negative curvature along its mode. DFT relaxations from its two sides gave the structures before and after it. Those could stop at 0.05 eV/Å, so either may be a shelf and no true minimum.", "top_above_the_reactants_eV": {"rev-vdW-DF2": 1.31, "r²SCAN+rVV10": 1.31, "optB88-vdW": 1.44, "RPBE": 1.52, "range": "0.21 eV, 15% of their mean size (0.13 eV without RPBE)"}, "reaction_energy_eV": {"rev-vdW-DF2": 0.57, "r²SCAN+rVV10": 0.61, "optB88-vdW": 0.62, "RPBE": 0.58, "range": "0.05 eV, 8% of their mean size (0.05 eV without RPBE)", "signs": "agree"}, "rates": {"about": "By transition-state theory, at kT/h over the highest in free energy of the top and the two sides, with no tunnelling, diffusion or count of equivalent paths. Where two fragments meet, a constant is per site, and is to be multiplied by both coverages. The adsorbate's atoms vibrate harmonically on a rigid slab, with imaginary modes and those under 50 cm⁻¹ raised to that, which understates the entropy of what is loosely bound.", "°C": [200, 300, 400], "forward": {"rev-vdW-DF2_zero_point_change_to_the_top_eV": -0.11, "rev-vdW-DF2_prefactor_over_the_top_at_300_°C_per_s": "5.6e+11", "log10_rate_constant_per_s": {"rev-vdW-DF2": [-1.0, 1.2, 2.8], "r²SCAN+rVV10": [-1.1, 1.2, 2.8], "optB88-vdW": [-2.4, 0.1, 1.8], "RPBE": [-3.2, -0.6, 1.3], "range": [2.2, 1.8, 1.5], "range_without_RPBE": [1.4, 1.1, 1.0]}}, "backward": {"rev-vdW-DF2_zero_point_change_to_the_top_eV": -0.09, "rev-vdW-DF2_prefactor_over_the_top_at_300_°C_per_s": "2.2e+11", "log10_rate_constant_per_s": {"rev-vdW-DF2": [4.4, 5.6, 6.4], "r²SCAN+rVV10": [4.7, 5.9, 6.7], "optB88-vdW": [3.5, 4.8, 5.8], "RPBE": [2.3, 3.8, 5.0], "range": [2.4, 2.1, 1.7], "range_without_RPBE": [1.2, 1.1, 0.9]}}}, "in_rev-vdW-DF2": {"apart": {"Si3H8*": "no bond to the slab", "Cl*": "Cl to 1 Si", "HCl*": "no bond to the slab", "SiH3SiH2SiH2*": "Si to 1 Si"}, "along_the_path": {"before": {"eV_against_the_top_on_the_structures_mesh": -1.3, "parting_Si1–H2_Å": 1.56, "forming_H2–Cl12_Å": 3.58, "bonded": "Cl to 1 Si"}, "top": {"eV_against_the_top_on_the_structures_mesh": 0.0, "parting_Si1–H2_Å": 1.98, "forming_H2–Cl12_Å": 1.59, "bonded": "Si to 1 Si; Cl to 1 Si"}, "after": {"eV_against_the_top_on_the_structures_mesh": -0.64, "parting_Si1–H2_Å": 3.19, "forming_H2–Cl12_Å": 1.3, "bonded": "Si to 1 Si"}}, "at_the_top": {"bonds_to_the_slab_Å": {"Si1–Si(s)": [2.48], "Cl12–Si(s)": [2.3]}, "own_bonds_Å": {"Si1–H3": 1.51, "Si1–H4": 1.5, "Si1–Si5": 2.35, "Si5–H6": 1.49, "Si5–H7": 1.5, "Si5–Si8": 2.35, "Si8–H9": 1.49, "Si8–H10": 1.49, "Si8–H11": 1.5, "H2–Cl12": 1.59}, "bader_charge_e": -0.25, "bader_charges_e": {"Si1": 1.17, "Si5": 1.34, "Si8": 2.0, "Cl12": -0.48}, "work_function_eV": {"clean": 5.07, "with_it": 4.73}, "largest_move_of_a_slab_atom_Å": 0.2, "wavenumbers_cm-1": "928i 33 49 62 72 79 97 117 176 192 227 251 321 359 380 440 462 486 536 573 627 655 687 784 839 883 903 911 929 2068 2105 2117 2136 2144 2151 2160", "structure_Å": "Si1 0.00 0.00 2.42; H2 0.04 1.82 1.66; H3 -0.59 0.95 3.43; H4 -0.94 -1.17 2.40; Si5 2.20 -0.50 3.06; H6 2.75 -1.55 2.15; H7 2.11 -1.07 4.45; Si8 3.55 1.43 3.17; H9 4.95 1.03 3.49; H10 3.53 2.21 1.90; H11 3.03 2.28 4.28; Cl12 0.43 3.32 2.02; Si(s) -0.21 0.43 -0.02; Si(s) 0.94 3.70 -0.19"}}, "notes": ["Si3H8* is taken as it lands from the gas, with no full bond from its Si to the slab. A form with one may be much lower, and may be the one in which it lands on another face."], "run_times": ["a search for a fragment's poses with the learned potential PET-MAD (107 atoms): 632 s on 16 vCPUs (AMD EPYC).", "a search for a step's saddles with the learned potential PET-MAD (108 atoms): 2,167 s on 16 vCPUs (Intel Xeon).", "rev-vdW-DF2 search for a saddle and its ends in our DFT code, with the learned potential PET-MAD choosing the steps, 2 runs (108 atoms): 1,489 to 6,077 s each on 16 vCPUs (AMD EPYC, Intel Xeon).", "rev-vdW-DF2 relaxation of a slab in our DFT code (96 atoms): 43 s on 16 vCPUs (AMD EPYC).", "rev-vdW-DF2 single point on a slab in our DFT code, with a search for lower electronic states, 3 runs (96 to 108 atoms): 36 to 480 s each on 16 vCPUs (AMD EPYC, Intel Xeon).", "r²SCAN+rVV10 single point on a slab in our DFT code, with a search for lower electronic states, 2 runs (96 to 108 atoms): 139 to 269 s each on 16 vCPUs (AMD EPYC, Intel Xeon).", "optB88-vdW single point on a slab in our DFT code, with a search for lower electronic states, 2 runs (96 to 108 atoms): 39 to 41 s each on 16 vCPUs (AMD EPYC).", "RPBE single point on a slab in our DFT code, with a search for lower electronic states, 2 runs (96 to 108 atoms): 25 to 50 s each on 16 vCPUs (AMD EPYC).", "searches for saddles and their ends with a learned potential, and not DFT (108 atoms): 25 s on one shared H100.", "rev-vdW-DF2 force constants of an adsorbate by finite differences in our DFT code, 2 runs (108 atoms): 702 to 975 s each on 16 vCPUs (AMD EPYC, Intel Xeon)."]}